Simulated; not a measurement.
{"series": "Cl atoms in place of O in amorphous In–Ga–Zn oxide (In:Ga:Zn = 2:1:2)", "what_changes": "the site, named by the metals about the O that was taken out", "about": "These values are gathered from the members' own records, and the series may have further members that aren't given here. A pair of members is compared in the methods that have both. The methods disagree on it if two put it in opposite orders, each by more than any stated margin, and it's otherwise too close to tell if one is within that margin. Signs are counted likewise. A percentage is null where the mean size is within the margin. Agreement between methods doesn't show that they're right.", "quantities": [{"quantity": "the level (+1/−1) from the conduction edge, in eV", "methods_and_checks": ["Plane-wave PAW DFT in our DFT code, in periodic amorphous cells of about 72 metal atoms that a learned potential quenched and r²SCAN relaxed. r²SCAN found the structures, and the hybrids are single points there. DD-PBE0 has 1/ε∞ of exact exchange, and HISS is a double range-separated hybrid. Each site is an O that was chosen at random, apart from its cell's others. \"HSE06, relaxed\" is no single point, but has each structure converged again in HSE06. At each charge DFT relaxed starting structures about the site. Where a first round of those gave a form of the wanted sort, with an even number of electrons, a learned potential proposed more. The lowest form of that sort was taken, which needn't be the lowest in the cell. Where hops were searched, it then settled, step by step, into any lower minimum that it reaches with its charge kept, either over less than 0.2 eV or, if that minimum is no hop away, by a way no higher than its lowest hop. The film wasn't annealed about it. At +1 it's the ion Cl⁻ at the chosen O's site, or within 2.5 Å of it. At −1, r²SCAN searched for a form that traps two further electrons on metals, of which one lies within 4.2 Å of that site or of the ion. Where there is none, or the level (+1/−1) lies over the conduction edge, it's a shallow donor as far as this search shows, and any such trap is at most metastable. Its starts had the ion at or beside its site, so that form and level are for an ion that has had no time to diffuse away. Parting into a neutral vacancy and a distant ion is often lower, and is estimated apart, where both were calculated. That adds the vacancy's formation energy to that of the added ion that is its cell's lowest in r²SCAN, with no interaction or barrier. Charge 0 wasn't searched, since all three traps of one electron that we tested gave it to the band in a larger cell. A formation energy has the Fermi level at the same method's conduction edge, counts Cl from ½Cl₂ and O from ½O₂ at rest, and has Kumagai and Oba's correction for a charge's images. A level (q/q′) is the Fermi level at which those charges' lowest forms tie. Unless they say otherwise, levels are counted from the same method's conduction edge in the perfect cell, with its atoms at rest, so a positive one is in the band. The valence edge is that cell's highest filled level, and a level under it means that the holes would rather be in the band. Two charges' forms may lie at different places, and what is calculated from both then includes the energy of that move. A site that has no such form, as one that traps nothing, has no value. At 30 sites of ten such defects in three compositions, r²SCAN's search was repeated with up to twice the starts and other random shakes. Of their 55 forms, 51 kept their energy within 0.05 eV. The other four differed by 0.3 to 0.5 eV (20 to 35% of r²SCAN's mean gap), two each way, so a search can miss a lower form. The two that fell were among the five traps beside F or Cl, so the level (+1/−1) may well be too high, there by 0.15 eV. In cells four times as large, relaxed again in r²SCAN at the lower cutoff and with no new search, 55 formation energies moved by 0.13 eV, and 39 levels by 0.12 (root mean squares; both about 9% of that gap). Those of charged added O, of two holes and of two trapped electrons moved by up to 0.5. At the same structures, 16 r²SCAN levels differed in VASP by 0.04 eV, and 47 formation energies by 0.08 (root mean squares; 3 and 6% of that gap). At 15 sites this defect's formation energy at +1 was higher there, by 0.13 eV (9%) on average, for a reason that we haven't traced. From each method's conduction edge, 27 two-electron levels of added O, and of N, F or Cl in an O's place, lay on average 0.60 eV higher in r²SCAN than in the RPA with G₀W₀'s edge, and 0.42 higher in HSE06 (20 and 14% of G₀W₀'s gap). DD-PBE0's and HISS's differed from the RPA's by 2 and 4% of it (root mean squares). No energy or level of this defect in an amorphous film was compared with a measurement, so those and their trends with composition are unchecked. In crystals, the enthalpies of making ZnCl₂, GaCl₃ and InCl₃ from their metals' oxides and Cl₂, with O₂ given off, were compared with measured ones, at 298 K and with r²SCAN's harmonic modes. HSE06's were 0.06 eV off for each Cl (a root mean square; 25% of these small enthalpies), within our bar of 0.2 eV, r²SCAN's 28%, DD-PBE0's 24% and HISS's 9%. HSE06's changes between metals were off by 12% of the measured changes, within our bar of 50%. None has dispersion, which would lower these open crystals, so errors may cancel there. HSE06's gap of amorphous InGaZnO₄ is 21% under measured ones, and DD-PBE0's and HISS's are 8 to 9% over."], "members": [{"member": "cell 1, site 81 (InGaZn2)", "note": "One of its forms is shallow in r²SCAN.", "r²SCAN": 1.0, "DD-PBE0": 0.52, "HISS": 0.64, "HSE06, relaxed": 0.8}, {"member": "cell 2, site 93 (In2GaZn)", "note": "A form of it settled lower while its hops were searched. One of its forms is shallow in r²SCAN.", "HSE06": 0.64, "DD-PBE0": 0.29, "HISS": 0.36}, {"member": "cell 3, site 116 (In3Ga)", "note": "A form of it settled lower while its hops were searched. One of its forms is shallow in r²SCAN.", "HSE06": 1.14, "DD-PBE0": 0.8, "HISS": 0.92, "HSE06, relaxed": 1.11}, {"member": "cell 4, site 117 (In2Zn2)", "note": "A form of it settled lower while its hops were searched. One of its forms is shallow in r²SCAN.", "HSE06": 0.9, "DD-PBE0": 0.57, "HISS": 0.8, "HSE06, relaxed": 0.87}, {"member": "cell 5, site 157 (InGaZn)", "note": "A form of it settled lower while its hops were searched. One of its forms is shallow in r²SCAN.", "HSE06": 1.97, "DD-PBE0": 1.61, "HISS": 1.67, "HSE06, relaxed": 1.92}, {"member": "cell 6, site 87 (In3Zn)", "note": "Its charges' forms lie 3.0 Å apart.", "r²SCAN": 0.7, "HSE06": 0.48, "DD-PBE0": 0.12, "HISS": 0.16, "HSE06, relaxed": 0.44}, {"member": "cell 7, site 105 (In2Zn)", "note": "Its charges' forms lie 3.2 Å apart. A form of it settled lower while its hops were searched. One of its forms is shallow in r²SCAN.", "HSE06": 0.48, "DD-PBE0": 0.12, "HISS": 0.17, "HSE06, relaxed": 0.44}]}, {"quantity": "the formation energy at charge +1, in eV", "methods_and_checks": ["Plane-wave PAW DFT in our DFT code, in periodic amorphous cells of about 72 metal atoms that a learned potential quenched and r²SCAN relaxed. r²SCAN found the structures, and the hybrids are single points there. DD-PBE0 has 1/ε∞ of exact exchange, and HISS is a double range-separated hybrid. Each site is an O that was chosen at random, apart from its cell's others. \"HSE06, relaxed\" is no single point, but has each structure converged again in HSE06. At each charge DFT relaxed starting structures about the site. Where a first round of those gave a form of the wanted sort, with an even number of electrons, a learned potential proposed more. The lowest form of that sort was taken, which needn't be the lowest in the cell. Where hops were searched, it then settled, step by step, into any lower minimum that it reaches with its charge kept, either over less than 0.2 eV or, if that minimum is no hop away, by a way no higher than its lowest hop. The film wasn't annealed about it. At +1 it's the ion Cl⁻ at the chosen O's site, or within 2.5 Å of it. At −1, r²SCAN searched for a form that traps two further electrons on metals, of which one lies within 4.2 Å of that site or of the ion. Where there is none, or the level (+1/−1) lies over the conduction edge, it's a shallow donor as far as this search shows, and any such trap is at most metastable. Its starts had the ion at or beside its site, so that form and level are for an ion that has had no time to diffuse away. Parting into a neutral vacancy and a distant ion is often lower, and is estimated apart, where both were calculated. That adds the vacancy's formation energy to that of the added ion that is its cell's lowest in r²SCAN, with no interaction or barrier. Charge 0 wasn't searched, since all three traps of one electron that we tested gave it to the band in a larger cell. A formation energy has the Fermi level at the same method's conduction edge, counts Cl from ½Cl₂ and O from ½O₂ at rest, and has Kumagai and Oba's correction for a charge's images. A level (q/q′) is the Fermi level at which those charges' lowest forms tie. Unless they say otherwise, levels are counted from the same method's conduction edge in the perfect cell, with its atoms at rest, so a positive one is in the band. The valence edge is that cell's highest filled level, and a level under it means that the holes would rather be in the band. Two charges' forms may lie at different places, and what is calculated from both then includes the energy of that move. A site that has no such form, as one that traps nothing, has no value. At 30 sites of ten such defects in three compositions, r²SCAN's search was repeated with up to twice the starts and other random shakes. Of their 55 forms, 51 kept their energy within 0.05 eV. The other four differed by 0.3 to 0.5 eV (20 to 35% of r²SCAN's mean gap), two each way, so a search can miss a lower form. The two that fell were among the five traps beside F or Cl, so the level (+1/−1) may well be too high, there by 0.15 eV. In cells four times as large, relaxed again in r²SCAN at the lower cutoff and with no new search, 55 formation energies moved by 0.13 eV, and 39 levels by 0.12 (root mean squares; both about 9% of that gap). Those of charged added O, of two holes and of two trapped electrons moved by up to 0.5. At the same structures, 16 r²SCAN levels differed in VASP by 0.04 eV, and 47 formation energies by 0.08 (root mean squares; 3 and 6% of that gap). At 15 sites this defect's formation energy at +1 was higher there, by 0.13 eV (9%) on average, for a reason that we haven't traced. From each method's conduction edge, 27 two-electron levels of added O, and of N, F or Cl in an O's place, lay on average 0.60 eV higher in r²SCAN than in the RPA with G₀W₀'s edge, and 0.42 higher in HSE06 (20 and 14% of G₀W₀'s gap). DD-PBE0's and HISS's differed from the RPA's by 2 and 4% of it (root mean squares). No energy or level of this defect in an amorphous film was compared with a measurement, so those and their trends with composition are unchecked. In crystals, the enthalpies of making ZnCl₂, GaCl₃ and InCl₃ from their metals' oxides and Cl₂, with O₂ given off, were compared with measured ones, at 298 K and with r²SCAN's harmonic modes. HSE06's were 0.06 eV off for each Cl (a root mean square; 25% of these small enthalpies), within our bar of 0.2 eV, r²SCAN's 28%, DD-PBE0's 24% and HISS's 9%. HSE06's changes between metals were off by 12% of the measured changes, within our bar of 50%. None has dispersion, which would lower these open crystals, so errors may cancel there. HSE06's gap of amorphous InGaZnO₄ is 21% under measured ones, and DD-PBE0's and HISS's are 8 to 9% over."], "members": [{"member": "cell 1, site 81 (InGaZn2)", "r²SCAN": 1.73, "HSE06": 2.05, "DD-PBE0": 2.4, "HISS": 2.54, "HSE06, relaxed": 2.09}, {"member": "cell 2, site 93 (In2GaZn)", "note": "Its own metals are In2Zn. A form of it settled lower while its hops were searched.", "r²SCAN": 1.67, "HSE06": 1.86, "DD-PBE0": 2.18, "HISS": 2.09, "HSE06, relaxed": 1.9}, {"member": "cell 3, site 116 (In3Ga)", "note": "Its own metals are In3. A form of it settled lower while its hops were searched.", "HSE06": 2.27, "DD-PBE0": 2.61, "HISS": 2.63, "HSE06, relaxed": 2.3}, {"member": "cell 4, site 117 (In2Zn2)", "note": "Its own metals are In2Zn. A form of it settled lower while its hops were searched.", "r²SCAN": -0.04, "HSE06": 0.2, "DD-PBE0": 0.52, "HISS": 0.44, "HSE06, relaxed": 0.24}, {"member": "cell 5, site 157 (InGaZn)", "note": "Its own metals are InGa. A form of it settled lower while its hops were searched.", "r²SCAN": 1.58, "HSE06": 1.98, "DD-PBE0": 2.33, "HISS": 2.51, "HSE06, relaxed": 2.02}, {"member": "cell 6, site 87 (In3Zn)", "r²SCAN": 1.87, "DD-PBE0": 2.5, "HISS": 2.55}, {"member": "cell 7, site 105 (In2Zn)", "note": "Its own metals are In2Zn2. A form of it settled lower while its hops were searched.", "r²SCAN": 0.86, "HSE06": 1.18, "DD-PBE0": 1.53, "HISS": 1.66, "HSE06, relaxed": 1.22}]}, {"quantity": "the formation energy at charge −1, in eV", "methods_and_checks": ["Plane-wave PAW DFT in our DFT code, in periodic amorphous cells of about 72 metal atoms that a learned potential quenched and r²SCAN relaxed. r²SCAN found the structures, and the hybrids are single points there. DD-PBE0 has 1/ε∞ of exact exchange, and HISS is a double range-separated hybrid. Each site is an O that was chosen at random, apart from its cell's others. \"HSE06, relaxed\" is no single point, but has each structure converged again in HSE06. At each charge DFT relaxed starting structures about the site. Where a first round of those gave a form of the wanted sort, with an even number of electrons, a learned potential proposed more. The lowest form of that sort was taken, which needn't be the lowest in the cell. Where hops were searched, it then settled, step by step, into any lower minimum that it reaches with its charge kept, either over less than 0.2 eV or, if that minimum is no hop away, by a way no higher than its lowest hop. The film wasn't annealed about it. At +1 it's the ion Cl⁻ at the chosen O's site, or within 2.5 Å of it. At −1, r²SCAN searched for a form that traps two further electrons on metals, of which one lies within 4.2 Å of that site or of the ion. Where there is none, or the level (+1/−1) lies over the conduction edge, it's a shallow donor as far as this search shows, and any such trap is at most metastable. Its starts had the ion at or beside its site, so that form and level are for an ion that has had no time to diffuse away. Parting into a neutral vacancy and a distant ion is often lower, and is estimated apart, where both were calculated. That adds the vacancy's formation energy to that of the added ion that is its cell's lowest in r²SCAN, with no interaction or barrier. Charge 0 wasn't searched, since all three traps of one electron that we tested gave it to the band in a larger cell. A formation energy has the Fermi level at the same method's conduction edge, counts Cl from ½Cl₂ and O from ½O₂ at rest, and has Kumagai and Oba's correction for a charge's images. A level (q/q′) is the Fermi level at which those charges' lowest forms tie. Unless they say otherwise, levels are counted from the same method's conduction edge in the perfect cell, with its atoms at rest, so a positive one is in the band. The valence edge is that cell's highest filled level, and a level under it means that the holes would rather be in the band. Two charges' forms may lie at different places, and what is calculated from both then includes the energy of that move. A site that has no such form, as one that traps nothing, has no value. At 30 sites of ten such defects in three compositions, r²SCAN's search was repeated with up to twice the starts and other random shakes. Of their 55 forms, 51 kept their energy within 0.05 eV. The other four differed by 0.3 to 0.5 eV (20 to 35% of r²SCAN's mean gap), two each way, so a search can miss a lower form. The two that fell were among the five traps beside F or Cl, so the level (+1/−1) may well be too high, there by 0.15 eV. In cells four times as large, relaxed again in r²SCAN at the lower cutoff and with no new search, 55 formation energies moved by 0.13 eV, and 39 levels by 0.12 (root mean squares; both about 9% of that gap). Those of charged added O, of two holes and of two trapped electrons moved by up to 0.5. At the same structures, 16 r²SCAN levels differed in VASP by 0.04 eV, and 47 formation energies by 0.08 (root mean squares; 3 and 6% of that gap). At 15 sites this defect's formation energy at +1 was higher there, by 0.13 eV (9%) on average, for a reason that we haven't traced. From each method's conduction edge, 27 two-electron levels of added O, and of N, F or Cl in an O's place, lay on average 0.60 eV higher in r²SCAN than in the RPA with G₀W₀'s edge, and 0.42 higher in HSE06 (20 and 14% of G₀W₀'s gap). DD-PBE0's and HISS's differed from the RPA's by 2 and 4% of it (root mean squares). No energy or level of this defect in an amorphous film was compared with a measurement, so those and their trends with composition are unchecked. In crystals, the enthalpies of making ZnCl₂, GaCl₃ and InCl₃ from their metals' oxides and Cl₂, with O₂ given off, were compared with measured ones, at 298 K and with r²SCAN's harmonic modes. HSE06's were 0.06 eV off for each Cl (a root mean square; 25% of these small enthalpies), within our bar of 0.2 eV, r²SCAN's 28%, DD-PBE0's 24% and HISS's 9%. HSE06's changes between metals were off by 12% of the measured changes, within our bar of 50%. None has dispersion, which would lower these open crystals, so errors may cancel there. HSE06's gap of amorphous InGaZnO₄ is 21% under measured ones, and DD-PBE0's and HISS's are 8 to 9% over."], "members": [{"member": "cell 1, site 81 (InGaZn2)", "note": "One of its forms is shallow in r²SCAN.", "DD-PBE0": 3.44, "HISS": 3.83, "HSE06, relaxed": 3.69}, {"member": "cell 2, site 93 (In2GaZn)", "note": "Its own metals are In2Zn. One of its forms is shallow in r²SCAN.", "HSE06": 3.13, "DD-PBE0": 2.75, "HISS": 2.81}, {"member": "cell 3, site 116 (In3Ga)", "note": "One of its forms is shallow in r²SCAN.", "HSE06": 4.55, "DD-PBE0": 4.2, "HISS": 4.47, "HSE06, relaxed": 4.51}, {"member": "cell 4, site 117 (In2Zn2)", "note": "Its own metals are In2Zn. One of its forms is shallow in r²SCAN.", "HSE06": 2.0, "DD-PBE0": 1.66, "HISS": 2.03, "HSE06, relaxed": 1.99}, {"member": "cell 5, site 157 (InGaZn)", "note": "One of its forms is shallow in r²SCAN.", "HSE06": 5.91, "DD-PBE0": 5.56, "HISS": 5.84, "HSE06, relaxed": 5.86}, {"member": "cell 6, site 87 (In3Zn)", "r²SCAN": 3.27, "HSE06": 3.11, "DD-PBE0": 2.73, "HISS": 2.88, "HSE06, relaxed": 3.08}, {"member": "cell 7, site 105 (In2Zn)", "note": "Its own metals are InZn. One of its forms is shallow in r²SCAN.", "HSE06": 2.13, "DD-PBE0": 1.78, "HISS": 2.01, "HSE06, relaxed": 2.1}]}, {"quantity": "the Fermi level at which the ion at charge +1 would take two electrons and part into a neutral vacancy and a distant ion, from the conduction edge, in eV", "methods_and_checks": ["Plane-wave PAW DFT in our DFT code, in periodic amorphous cells of about 72 metal atoms that a learned potential quenched and r²SCAN relaxed. r²SCAN found the structures, and the hybrids are single points there. DD-PBE0 has 1/ε∞ of exact exchange, and HISS is a double range-separated hybrid. Each site is an O that was chosen at random, apart from its cell's others. \"HSE06, relaxed\" is no single point, but has each structure converged again in HSE06. At each charge DFT relaxed starting structures about the site. Where a first round of those gave a form of the wanted sort, with an even number of electrons, a learned potential proposed more. The lowest form of that sort was taken, which needn't be the lowest in the cell. Where hops were searched, it then settled, step by step, into any lower minimum that it reaches with its charge kept, either over less than 0.2 eV or, if that minimum is no hop away, by a way no higher than its lowest hop. The film wasn't annealed about it. At +1 it's the ion Cl⁻ at the chosen O's site, or within 2.5 Å of it. At −1, r²SCAN searched for a form that traps two further electrons on metals, of which one lies within 4.2 Å of that site or of the ion. Where there is none, or the level (+1/−1) lies over the conduction edge, it's a shallow donor as far as this search shows, and any such trap is at most metastable. Its starts had the ion at or beside its site, so that form and level are for an ion that has had no time to diffuse away. Parting into a neutral vacancy and a distant ion is often lower, and is estimated apart, where both were calculated. That adds the vacancy's formation energy to that of the added ion that is its cell's lowest in r²SCAN, with no interaction or barrier. Charge 0 wasn't searched, since all three traps of one electron that we tested gave it to the band in a larger cell. A formation energy has the Fermi level at the same method's conduction edge, counts Cl from ½Cl₂ and O from ½O₂ at rest, and has Kumagai and Oba's correction for a charge's images. A level (q/q′) is the Fermi level at which those charges' lowest forms tie. Unless they say otherwise, levels are counted from the same method's conduction edge in the perfect cell, with its atoms at rest, so a positive one is in the band. The valence edge is that cell's highest filled level, and a level under it means that the holes would rather be in the band. Two charges' forms may lie at different places, and what is calculated from both then includes the energy of that move. A site that has no such form, as one that traps nothing, has no value. At 30 sites of ten such defects in three compositions, r²SCAN's search was repeated with up to twice the starts and other random shakes. Of their 55 forms, 51 kept their energy within 0.05 eV. The other four differed by 0.3 to 0.5 eV (20 to 35% of r²SCAN's mean gap), two each way, so a search can miss a lower form. The two that fell were among the five traps beside F or Cl, so the level (+1/−1) may well be too high, there by 0.15 eV. In cells four times as large, relaxed again in r²SCAN at the lower cutoff and with no new search, 55 formation energies moved by 0.13 eV, and 39 levels by 0.12 (root mean squares; both about 9% of that gap). Those of charged added O, of two holes and of two trapped electrons moved by up to 0.5. At the same structures, 16 r²SCAN levels differed in VASP by 0.04 eV, and 47 formation energies by 0.08 (root mean squares; 3 and 6% of that gap). At 15 sites this defect's formation energy at +1 was higher there, by 0.13 eV (9%) on average, for a reason that we haven't traced. From each method's conduction edge, 27 two-electron levels of added O, and of N, F or Cl in an O's place, lay on average 0.60 eV higher in r²SCAN than in the RPA with G₀W₀'s edge, and 0.42 higher in HSE06 (20 and 14% of G₀W₀'s gap). DD-PBE0's and HISS's differed from the RPA's by 2 and 4% of it (root mean squares). No energy or level of this defect in an amorphous film was compared with a measurement, so those and their trends with composition are unchecked. In crystals, the enthalpies of making ZnCl₂, GaCl₃ and InCl₃ from their metals' oxides and Cl₂, with O₂ given off, were compared with measured ones, at 298 K and with r²SCAN's harmonic modes. HSE06's were 0.06 eV off for each Cl (a root mean square; 25% of these small enthalpies), within our bar of 0.2 eV, r²SCAN's 28%, DD-PBE0's 24% and HISS's 9%. HSE06's changes between metals were off by 12% of the measured changes, within our bar of 50%. None has dispersion, which would lower these open crystals, so errors may cancel there. HSE06's gap of amorphous InGaZnO₄ is 21% under measured ones, and DD-PBE0's and HISS's are 8 to 9% over."], "members": [{"member": "cell 1, site 81 (InGaZn2)", "r²SCAN": 1.03, "HSE06": 0.88, "DD-PBE0": 0.53, "HISS": 0.69, "HSE06, relaxed": 0.83}, {"member": "cell 2, site 93 (In2GaZn)", "note": "A form of it settled lower while its hops were searched.", "r²SCAN": 0.99, "HSE06": 0.79, "DD-PBE0": 0.44, "HISS": 0.52, "HSE06, relaxed": 0.74}, {"member": "cell 3, site 116 (In3Ga)", "note": "A form of it settled lower while its hops were searched.", "r²SCAN": 0.75, "HSE06": 0.62, "DD-PBE0": 0.27, "HISS": 0.42, "HSE06, relaxed": 0.57}, {"member": "cell 4, site 117 (In2Zn2)", "note": "A form of it settled lower while its hops were searched. The bare vacancy is shallow in r²SCAN.", "r²SCAN": 1.03, "HSE06": 0.77, "DD-PBE0": 0.41, "HISS": 0.42, "HSE06, relaxed": 0.76}, {"member": "cell 5, site 157 (InGaZn)", "note": "A form of it settled lower while its hops were searched.", "r²SCAN": 0.7, "HSE06": 0.47, "DD-PBE0": 0.11, "HISS": 0.14, "HSE06, relaxed": 0.43}, {"member": "cell 6, site 87 (In3Zn)", "r²SCAN": 0.31, "HSE06": 0.13, "DD-PBE0": -0.22, "HISS": -0.12, "HSE06, relaxed": 0.09}, {"member": "cell 7, site 105 (In2Zn)", "note": "A form of it settled lower while its hops were searched. The bare vacancy is shallow in r²SCAN.", "r²SCAN": 0.59, "HSE06": 0.34, "DD-PBE0": -0.02, "HISS": -0.05, "HSE06, relaxed": 0.28}], "agreement": {"margin": 0.05, "all methods": {"on_each_member's_sign": {"agree": 5, "disagree": 1, "too_close_to_tell": 1}, "on_each_pair's_order": {"agree": 16, "disagree": 0, "too_close_to_tell": 5}}, "HSE06 against r²SCAN": {"on_each_member's_sign": {"agree": 7, "disagree": 0}, "on_each_pair's_order": {"agree": 17, "disagree": 0, "too_close_to_tell": 4}, "mean_difference": -0.2, "mean_absolute_difference_as_percent_of_the_mean_size": 25.9, "mean_absolute_difference_in_changes_between_members_as_percent_of_their_mean_size": 19.2}, "DD-PBE0 against r²SCAN": {"on_each_member's_sign": {"agree": 5, "disagree": 1, "too_close_to_tell": 1}, "on_each_pair's_order": {"agree": 17, "disagree": 0, "too_close_to_tell": 4}, "mean_difference": -0.554, "mean_absolute_difference_as_percent_of_the_mean_size": 71.9, "mean_absolute_difference_in_changes_between_members_as_percent_of_their_mean_size": 21.0}, "HISS against r²SCAN": {"on_each_member's_sign": {"agree": 5, "disagree": 1, "too_close_to_tell": 1}, "on_each_pair's_order": {"agree": 16, "disagree": 0, "too_close_to_tell": 5}, "mean_difference": -0.483, "mean_absolute_difference_as_percent_of_the_mean_size": 62.6, "mean_absolute_difference_in_changes_between_members_as_percent_of_their_mean_size": 48.0}, "HSE06, relaxed against r²SCAN": {"on_each_member's_sign": {"agree": 7, "disagree": 0}, "on_each_pair's_order": {"agree": 17, "disagree": 0, "too_close_to_tell": 4}, "mean_difference": -0.243, "mean_absolute_difference_as_percent_of_the_mean_size": 31.5, "mean_absolute_difference_in_changes_between_members_as_percent_of_their_mean_size": 17.4}}}, {"quantity": "the energy of filling the same site's vacancy from ½Cl₂, from charge 0 to +1, with electrons at the conduction edge, in eV", "methods_and_checks": ["Plane-wave PAW DFT in our DFT code, in periodic amorphous cells of about 72 metal atoms that a learned potential quenched and r²SCAN relaxed. r²SCAN found the structures, and the hybrids are single points there. DD-PBE0 has 1/ε∞ of exact exchange, and HISS is a double range-separated hybrid. Each site is an O that was chosen at random, apart from its cell's others. \"HSE06, relaxed\" is no single point, but has each structure converged again in HSE06. At each charge DFT relaxed starting structures about the site. Where a first round of those gave a form of the wanted sort, with an even number of electrons, a learned potential proposed more. The lowest form of that sort was taken, which needn't be the lowest in the cell. Where hops were searched, it then settled, step by step, into any lower minimum that it reaches with its charge kept, either over less than 0.2 eV or, if that minimum is no hop away, by a way no higher than its lowest hop. The film wasn't annealed about it. At +1 it's the ion Cl⁻ at the chosen O's site, or within 2.5 Å of it. At −1, r²SCAN searched for a form that traps two further electrons on metals, of which one lies within 4.2 Å of that site or of the ion. Where there is none, or the level (+1/−1) lies over the conduction edge, it's a shallow donor as far as this search shows, and any such trap is at most metastable. Its starts had the ion at or beside its site, so that form and level are for an ion that has had no time to diffuse away. Parting into a neutral vacancy and a distant ion is often lower, and is estimated apart, where both were calculated. That adds the vacancy's formation energy to that of the added ion that is its cell's lowest in r²SCAN, with no interaction or barrier. Charge 0 wasn't searched, since all three traps of one electron that we tested gave it to the band in a larger cell. A formation energy has the Fermi level at the same method's conduction edge, counts Cl from ½Cl₂ and O from ½O₂ at rest, and has Kumagai and Oba's correction for a charge's images. A level (q/q′) is the Fermi level at which those charges' lowest forms tie. Unless they say otherwise, levels are counted from the same method's conduction edge in the perfect cell, with its atoms at rest, so a positive one is in the band. The valence edge is that cell's highest filled level, and a level under it means that the holes would rather be in the band. Two charges' forms may lie at different places, and what is calculated from both then includes the energy of that move. A site that has no such form, as one that traps nothing, has no value. At 30 sites of ten such defects in three compositions, r²SCAN's search was repeated with up to twice the starts and other random shakes. Of their 55 forms, 51 kept their energy within 0.05 eV. The other four differed by 0.3 to 0.5 eV (20 to 35% of r²SCAN's mean gap), two each way, so a search can miss a lower form. The two that fell were among the five traps beside F or Cl, so the level (+1/−1) may well be too high, there by 0.15 eV. In cells four times as large, relaxed again in r²SCAN at the lower cutoff and with no new search, 55 formation energies moved by 0.13 eV, and 39 levels by 0.12 (root mean squares; both about 9% of that gap). Those of charged added O, of two holes and of two trapped electrons moved by up to 0.5. At the same structures, 16 r²SCAN levels differed in VASP by 0.04 eV, and 47 formation energies by 0.08 (root mean squares; 3 and 6% of that gap). At 15 sites this defect's formation energy at +1 was higher there, by 0.13 eV (9%) on average, for a reason that we haven't traced. From each method's conduction edge, 27 two-electron levels of added O, and of N, F or Cl in an O's place, lay on average 0.60 eV higher in r²SCAN than in the RPA with G₀W₀'s edge, and 0.42 higher in HSE06 (20 and 14% of G₀W₀'s gap). DD-PBE0's and HISS's differed from the RPA's by 2 and 4% of it (root mean squares). No energy or level of this defect in an amorphous film was compared with a measurement, so those and their trends with composition are unchecked. In crystals, the enthalpies of making ZnCl₂, GaCl₃ and InCl₃ from their metals' oxides and Cl₂, with O₂ given off, were compared with measured ones, at 298 K and with r²SCAN's harmonic modes. HSE06's were 0.06 eV off for each Cl (a root mean square; 25% of these small enthalpies), within our bar of 0.2 eV, r²SCAN's 28%, DD-PBE0's 24% and HISS's 9%. HSE06's changes between metals were off by 12% of the measured changes, within our bar of 50%. None has dispersion, which would lower these open crystals, so errors may cancel there. HSE06's gap of amorphous InGaZnO₄ is 21% under measured ones, and DD-PBE0's and HISS's are 8 to 9% over."], "members": [{"member": "cell 1, site 81 (InGaZn2)", "r²SCAN": -2.6, "DD-PBE0": -1.86, "HISS": -2.28, "HSE06, relaxed": -2.1}, {"member": "cell 2, site 93 (In2GaZn)", "r²SCAN": -2.26, "HSE06": -1.8, "DD-PBE0": -1.53, "HISS": -1.99, "HSE06, relaxed": -1.75}, {"member": "cell 3, site 116 (In3Ga)", "r²SCAN": -1.88, "HSE06": -1.47, "DD-PBE0": -1.17, "HISS": -1.61, "HSE06, relaxed": -1.43}, {"member": "cell 4, site 117 (In2Zn2)", "note": "The bare vacancy is shallow in r²SCAN.", "r²SCAN": -3.41, "HSE06": -2.95, "DD-PBE0": -2.66, "HISS": -3.09, "HSE06, relaxed": -2.92}, {"member": "cell 5, site 157 (InGaZn)", "r²SCAN": -1.9, "HSE06": -1.33, "DD-PBE0": -1.02, "HISS": -1.24}, {"member": "cell 6, site 87 (In3Zn)", "r²SCAN": -1.92, "HSE06": -1.31, "DD-PBE0": -0.99, "HISS": -1.24, "HSE06, relaxed": -1.27}, {"member": "cell 7, site 105 (In2Zn)", "note": "The bare vacancy is shallow in r²SCAN.", "r²SCAN": -2.59, "HSE06": -1.96, "DD-PBE0": -1.64, "HISS": -1.75, "HSE06, relaxed": -1.87}]}, {"quantity": "the energy of filling the same site's vacancy from ½Cl₂, from charge +2 to +1, with electrons at the conduction edge, in eV", "methods_and_checks": ["Plane-wave PAW DFT in our DFT code, in periodic amorphous cells of about 72 metal atoms that a learned potential quenched and r²SCAN relaxed. r²SCAN found the structures, and the hybrids are single points there. DD-PBE0 has 1/ε∞ of exact exchange, and HISS is a double range-separated hybrid. Each site is an O that was chosen at random, apart from its cell's others. \"HSE06, relaxed\" is no single point, but has each structure converged again in HSE06. At each charge DFT relaxed starting structures about the site. Where a first round of those gave a form of the wanted sort, with an even number of electrons, a learned potential proposed more. The lowest form of that sort was taken, which needn't be the lowest in the cell. Where hops were searched, it then settled, step by step, into any lower minimum that it reaches with its charge kept, either over less than 0.2 eV or, if that minimum is no hop away, by a way no higher than its lowest hop. The film wasn't annealed about it. At +1 it's the ion Cl⁻ at the chosen O's site, or within 2.5 Å of it. At −1, r²SCAN searched for a form that traps two further electrons on metals, of which one lies within 4.2 Å of that site or of the ion. Where there is none, or the level (+1/−1) lies over the conduction edge, it's a shallow donor as far as this search shows, and any such trap is at most metastable. Its starts had the ion at or beside its site, so that form and level are for an ion that has had no time to diffuse away. Parting into a neutral vacancy and a distant ion is often lower, and is estimated apart, where both were calculated. That adds the vacancy's formation energy to that of the added ion that is its cell's lowest in r²SCAN, with no interaction or barrier. Charge 0 wasn't searched, since all three traps of one electron that we tested gave it to the band in a larger cell. A formation energy has the Fermi level at the same method's conduction edge, counts Cl from ½Cl₂ and O from ½O₂ at rest, and has Kumagai and Oba's correction for a charge's images. A level (q/q′) is the Fermi level at which those charges' lowest forms tie. Unless they say otherwise, levels are counted from the same method's conduction edge in the perfect cell, with its atoms at rest, so a positive one is in the band. The valence edge is that cell's highest filled level, and a level under it means that the holes would rather be in the band. Two charges' forms may lie at different places, and what is calculated from both then includes the energy of that move. A site that has no such form, as one that traps nothing, has no value. At 30 sites of ten such defects in three compositions, r²SCAN's search was repeated with up to twice the starts and other random shakes. Of their 55 forms, 51 kept their energy within 0.05 eV. The other four differed by 0.3 to 0.5 eV (20 to 35% of r²SCAN's mean gap), two each way, so a search can miss a lower form. The two that fell were among the five traps beside F or Cl, so the level (+1/−1) may well be too high, there by 0.15 eV. In cells four times as large, relaxed again in r²SCAN at the lower cutoff and with no new search, 55 formation energies moved by 0.13 eV, and 39 levels by 0.12 (root mean squares; both about 9% of that gap). Those of charged added O, of two holes and of two trapped electrons moved by up to 0.5. At the same structures, 16 r²SCAN levels differed in VASP by 0.04 eV, and 47 formation energies by 0.08 (root mean squares; 3 and 6% of that gap). At 15 sites this defect's formation energy at +1 was higher there, by 0.13 eV (9%) on average, for a reason that we haven't traced. From each method's conduction edge, 27 two-electron levels of added O, and of N, F or Cl in an O's place, lay on average 0.60 eV higher in r²SCAN than in the RPA with G₀W₀'s edge, and 0.42 higher in HSE06 (20 and 14% of G₀W₀'s gap). DD-PBE0's and HISS's differed from the RPA's by 2 and 4% of it (root mean squares). No energy or level of this defect in an amorphous film was compared with a measurement, so those and their trends with composition are unchecked. In crystals, the enthalpies of making ZnCl₂, GaCl₃ and InCl₃ from their metals' oxides and Cl₂, with O₂ given off, were compared with measured ones, at 298 K and with r²SCAN's harmonic modes. HSE06's were 0.06 eV off for each Cl (a root mean square; 25% of these small enthalpies), within our bar of 0.2 eV, r²SCAN's 28%, DD-PBE0's 24% and HISS's 9%. HSE06's changes between metals were off by 12% of the measured changes, within our bar of 50%. None has dispersion, which would lower these open crystals, so errors may cancel there. HSE06's gap of amorphous InGaZnO₄ is 21% under measured ones, and DD-PBE0's and HISS's are 8 to 9% over."], "members": [{"member": "cell 1, site 81 (InGaZn2)", "r²SCAN": -2.31, "HSE06": -2.3, "DD-PBE0": -2.71, "HISS": -3.0}, {"member": "cell 2, site 93 (In2GaZn)", "r²SCAN": -1.39, "HSE06": -1.13, "DD-PBE0": -1.53, "HISS": -1.66, "HSE06, relaxed": -1.15}, {"member": "cell 3, site 116 (In3Ga)", "r²SCAN": -1.55, "HSE06": -1.48, "DD-PBE0": -1.89, "HSE06, relaxed": -1.5}, {"member": "cell 4, site 117 (In2Zn2)", "r²SCAN": -2.54, "HSE06": -2.29, "DD-PBE0": -2.67, "HISS": -2.73, "HSE06, relaxed": -2.34}, {"member": "cell 5, site 157 (InGaZn)", "r²SCAN": -1.83, "HSE06": -1.8, "DD-PBE0": -2.23, "HISS": -2.6, "HSE06, relaxed": -1.84}, {"member": "cell 6, site 87 (In3Zn)", "r²SCAN": -2.75, "HSE06": -2.62, "DD-PBE0": -3.02, "HISS": -3.21, "HSE06, relaxed": -2.63}, {"member": "cell 7, site 105 (In2Zn)", "r²SCAN": -1.88, "HSE06": -1.76, "DD-PBE0": -2.17, "HISS": -2.42, "HSE06, relaxed": -1.77}]}, {"quantity": "the barrier of the lowest hop found at charge +1 (Cl moves to another place), in eV", "methods_and_checks": ["Plane-wave PAW DFT in our DFT code, in periodic amorphous cells of about 72 metal atoms that a learned potential quenched and r²SCAN relaxed. r²SCAN found the structures, and the hybrids are single points there. DD-PBE0 has 1/ε∞ of exact exchange, and HISS is a double range-separated hybrid. Each site is an O that was chosen at random, apart from its cell's others. \"HSE06, relaxed\" is no single point, but has each structure converged again in HSE06. At each charge DFT relaxed starting structures about the site. Where a first round of those gave a form of the wanted sort, with an even number of electrons, a learned potential proposed more. The lowest form of that sort was taken, which needn't be the lowest in the cell. Where hops were searched, it then settled, step by step, into any lower minimum that it reaches with its charge kept, either over less than 0.2 eV or, if that minimum is no hop away, by a way no higher than its lowest hop. The film wasn't annealed about it. At +1 it's the ion Cl⁻ at the chosen O's site, or within 2.5 Å of it. At −1, r²SCAN searched for a form that traps two further electrons on metals, of which one lies within 4.2 Å of that site or of the ion. Where there is none, or the level (+1/−1) lies over the conduction edge, it's a shallow donor as far as this search shows, and any such trap is at most metastable. Its starts had the ion at or beside its site, so that form and level are for an ion that has had no time to diffuse away. Parting into a neutral vacancy and a distant ion is often lower, and is estimated apart, where both were calculated. That adds the vacancy's formation energy to that of the added ion that is its cell's lowest in r²SCAN, with no interaction or barrier. Charge 0 wasn't searched, since all three traps of one electron that we tested gave it to the band in a larger cell. A hop moves the defect by over 1.5 Å, or changes which anions are bonded to each other. It keeps its charge all the way, and in r²SCAN has a barrier back of at least 0.15 eV. Ways on which the charge leaves for a band weren't aimed at, and don't count. A move of under 2.5 Å counts only if the ion both loses a metal and gains one. Changing places with an O was hardly searched. A hop may only cross the void that it's in, and leaving that can take several times as much, so the lowest doesn't show how mobile it is. Its hops were aimed at places between the film's atoms. Most leave its own site vacant, though an O may move in. Those by way of a second vacancy, which may be far lower, weren't searched. A hop's barrier is r²SCAN's highest saddle over the start, with no zero-point energy or correction for images. Where it has several, those within 0.1 eV of that one were tested too, and some lower ones, as where its prefactor is large. Its rate adds the waiting time over any of them that lengthens the wait by a quarter or more in some method. An untested one may still be the slowest. A rate is along that one way, and counts no time in any minimum but the start. A hop's end may fall further. A single hop may be undone, so these aren't the activation energies of diffusion. A hop is a site's lowest of its sort in r²SCAN, even where the defect would sooner ionise. A site has no value where none of that sort was converged, and may have none where its search suggests a lower one, so those that have one needn't be typical. Nor has it one in a method in which the hop is shallow, with a filled level at its start or a counted saddle over the conduction edge or within 0.3 eV of it. Of a site's hops that end with the same sort of bonds among anions, only the lowest counts, and none does where a lower way was left unjoined. At 14 sites of seven such defects in two compositions, r²SCAN's search was repeated with about twice the starts and paths. Two, of F and Cl in an O's place, found lower starts and hadn't ended. Of the others' 14 lowest barriers, eight stayed within 0.05 eV, and six fell, by 3 to 23%, so a lower hop is often missed. Converged again in cells four times as large, in r²SCAN at the lower cutoff, 13 barriers moved by 0.06 eV (root mean square; 4% of their mean), and one of them by about 20%. Another, which moves 26 atoms, didn't converge there. At the same structures, 94 r²SCAN barriers, none of them O₂'s, differed in VASP by 0.05 eV (root mean square; 4% of their mean), and the oxide ion's by 9%. Against the RPA at the same structures, 131 barriers of F, Cl, N₂ and the oxide ion differed by 8% in r²SCAN, 4% in HSE06, 5% in DD-PBE0 and 14% in HISS (root mean squares, over their mean of 1.3 eV). These defects' prefactors weren't tested, and nor was the harmonic approximation. We know of no measured barrier or rate that is surely this defect's, so these values are unchecked."], "members": [{"member": "cell 1, site 81 (InGaZn2)", "r²SCAN": 1.44, "HSE06": 1.45, "DD-PBE0": 1.46, "HISS": 1.56, "HSE06, relaxed": 1.45}, {"member": "cell 2, site 93 (In2GaZn)", "note": "Its own metals are In2Zn. It starts from a lower form than the first search's, into which it settled.", "HSE06": 0.58, "DD-PBE0": 0.56, "HISS": 0.39, "HSE06, relaxed": 0.59}, {"member": "cell 3, site 116 (In3Ga)", "note": "Its own metals are In3. It starts from a lower form than the first search's, into which it settled.", "r²SCAN": 1.69, "HSE06": 1.77, "DD-PBE0": 1.78, "HISS": 1.93, "HSE06, relaxed": 1.76}, {"member": "cell 4, site 117 (In2Zn2)", "note": "Its own metals are In2Zn. It starts from a lower form than the first search's, into which it settled.", "r²SCAN": 3.11, "HSE06": 3.05, "DD-PBE0": 3.03, "HISS": 3.02, "HSE06, relaxed": 3.05}, {"member": "cell 5, site 157 (InGaZn)", "note": "Its own metals are InGa.", "r²SCAN": 1.72, "HSE06": 1.63, "DD-PBE0": 1.62, "HISS": 1.53, "HSE06, relaxed": 1.63}]}]}